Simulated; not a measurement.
{"formula": "Rb2LiVS4", "space_group": "Fddd", "property": "pair of antisites", "of": {"defect": "two of Li, Rb and V on each other's sites", "charge": 0}, "method": {"name": "r²SCAN+rVV10 supercell, relaxed in a fixed cell", "program": "dft", "known_error": "It wasn't checked against measurement; in our tests larger cells changed it by up to 0.52 eV, and may change it by more where the two atoms aren't neighbours or leave their sites."}, "notes": ["Only the neutral defect was calculated, though in a crystal with a gap a charged one may cost less.", "The remaining notes are on the crystal's structure and ground state.", "The gap in r²SCAN+rVV10 is typically 20 to 30% too narrow, by our tests."], "structure": {"origin_choice": 2, "cell": {"a": 5.786, "b": 13.011, "c": 23.057}, "sites": [["Rb", "16g", 0.125, 0.125, 0.4463], ["Li", "8a", 0.125, 0.125, 0.125], ["V", "8b", 0.125, 0.125, 0.625], ["S", "32h", 0.0923, 0.28, 0.9283]], "relaxed_in": "r²SCAN+rVV10", "starting_structure": "a measured one from the Crystallography Open Database"}, "values": {"energy_to_exchange_two_nearby_atoms_eV": null}, "ground_state": {"method": "r²SCAN+rVV10", "program": "dft", "energy_above_hull_meV_per_atom": 0, "magnetic_order": "none"}, "notes_on_the_results": {"notes": ["Its energy isn't settled. Of the 31 atoms over 5.0 Å away, it moves 2 by more than the 0.5 Å that is allowed. The largest such move is Rb's 0.60 Å, so the supercell may be too small for it, or the crystal unstable. In a supercell of 64 atoms that repeats every 11.6 Å, the calculation gave 1.72 eV for the exchange of Li–Rb (5.67 Å). A lone swap's energy in this crystal may be very different, so nothing here counts as a value. A learned potential (PET-OMat) gave DFT its first guess. Li–Rb (3.92 Å) doesn't count, since on relaxing one of the two atoms goes back to its own site. But the exchange of Li–Rb (3.92 Å) then leaves another defect, with an atom of Li 2.9 Å from the nearest Li site. That takes only about 0.8 eV, on the relaxation's k-points and with no further check, so the crystal may disorder more easily than its swap suggests."]}, "run_times": {"this_property": ["The learned potential PET-OMat, relaxations of a supercell with an antisite pair, 2 runs (64 atoms): 69 s (4 defect positions) and 91 s (2 defect positions) on 16 vCPUs.", "r²SCAN+rVV10 relaxation in a fixed cell, 8 runs (64 atoms, 6 k-points): from 37 s (7 steps) to 2.3 min (27 steps) on 16 vCPUs (AMD EPYC), summing to 7.7 min.", "r²SCAN+rVV10 single point, 15 runs: from 9 s (16 atoms, 32 k-points) to 59 s (64 atoms, 6 k-points, spin-polarised) on 16 vCPUs (AMD EPYC), summing to 9.2 min.", "r²SCAN+rVV10 single point (16 atoms, 24 k-points): 16 s on 4 vCPUs (AMD EPYC).", "Together these used 5.2 vCPU-hours.", "Its runs, timed or not, include those on the perfect crystal."]}}